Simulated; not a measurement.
{"material": "monolayer α-In₂Se₃ (octahedral In down) on Bi(01-12)", "family": "contacts to monolayer semiconductors", "design": {"channel": "octa-down-In2Se3", "contact": "Bi", "face": "(01-12)"}, "system": "monolayer α-In₂Se₃ (octahedral In down) on Bi(01-12)", "channel": "α-In₂Se₃ (octahedral In down)", "contact": "Bi", "contact_structure": "arsenic type", "contact_face": "(01-12)", "method": "One unstrained sheet on a slab of the contact, relaxed in r²SCAN+rVV10 by our DFT code, with 0.1 eV of Gaussian smearing, from a structure that the learned potential PET-MAD had chosen and relaxed. The free sheet's HSE06 band edges, with spin–orbit shifts from r²SCAN in VASP, are placed by the electrostatic potential at the sheet's innermost atoms. The values are the cells' weighted mean.", "check_against_measurements": {"summary": "Against published spectra of 18 monolayers on clean conductors (such as those of Bruix et al.), hole barriers were 0.20 eV off (root mean square, and 0.64 at worst), and the change from one channel to another 0.13 eV off, while three monolayer transistors' electron barriers (Xing et al. and Liu et al.) were 0.16 to 0.63 eV under the calculated ones. The change from one contact to another is much less sure: in those spectra it was 0.23 eV off, no better than predicting no change (0.20), and in devices, mostly of thicker flakes that were calculated as one sheet, it was 0.34 eV off against 0.42, a gain that rests on one laboratory's series, with only 5 of 14 large calculated changes measured at half their size or more. One more measured contact gave no result, as its relaxation didn't settle. A later comparison, with one spectrum each of MoSSe, WSSe, PtTe₂, phosphorene, arsenene and PbI₂ (such as that of Sakano et al.), was worse: their hole barriers were 0.38 eV off (0.73 for phosphorene), and a change of channel 0.41 eV, against 0.73 for predicting none. Beyond those, only the dichalcogenides of Mo and W, PtSe₂, InSe and GaSe were compared. The other properties, the metallic compounds and most of the other contacts weren't.", "properties": {"electron barrier": {"bar": "missed, with an error of 0.23 eV in a change of contact in spectra, against 0.20 for predicting no change, though it met the bar in devices and, over all the spectra, for a change of channel", "least_change_taken_as_resolved": "0.45 eV"}, "hole barrier": {"bar": "missed, with an error of 0.23 eV in a change of contact in spectra, against 0.20 for predicting no change, though it met the bar in devices and, over all the spectra, for a change of channel", "least_change_taken_as_resolved": "0.45 eV"}}, "failed": {"a barrier's change between two contacts, against spectra": "an error in a change of 0.23 eV, against a bar of 0.40 and 0.20 for predicting no change, though it beat that against devices"}}, "limits": "This is an ideal, clean and static contact to an undoped sheet, unlike a metal that is evaporated straight onto one. The free sheet's edges are moved rigidly, which leaves out the contact's screening of the gap and the mixing of their states. Barriers read from transistors can be far lower. Only pure Fe, Co and Ni have spin, and no charge density wave is looked for, though a contact's free top layer can relax into one. The sheet can shift one thin slab's work function by up to about 0.3 eV.", "notes": ["its edges are moved with the potential at its middle, so once carriers enter a band that lies on one side, the barriers can be off by about 0.3 eV"], "caution": "Some of these results are doubtful; see the notes after them.", "definitions": "The electron barrier is the sheet's conduction edge less the Fermi level, and the hole barrier the Fermi level less its valence edge. The spacing is between the two facing planes of atoms. The work of separation parts the two without letting either relax.", "free_sheet": {"structure": "α", "lattice_A": [4.028, 4.028], "ionisation_energy_eV": 6.893, "electron_affinity_eV": 5.355}, "values": {"electron_barrier_eV": -0.424, "hole_barrier_eV": 1.961, "work_function_of_slab_underside_eV": 4.155, "vacuum_level_change_on_adding_sheet_eV": -0.352, "rigid_work_of_separation_J_per_m2": 0.373, "spacing_between_outer_planes_A": 3.325}, "cells": [{"contact_thickness": "6 planes", "contact_strains": [0.0354, -0.0145], "area_A2": 154.55, "weight": 0.5, "values": {"electron_barrier_eV": -0.383, "hole_barrier_eV": 1.921, "work_function_of_slab_underside_eV": 4.303, "vacuum_level_change_on_adding_sheet_eV": -0.466, "rigid_work_of_separation_J_per_m2": 0.334, "spacing_between_outer_planes_A": 3.38}, "largest_force_eV_per_A": 0.027, "structure_from_learned_potential": {"cell_A": [[-2.014, 10.465, 0.0], [-14.097, -3.488, 0.0], [0.0, 0.0, 30.358]], "symbols": ["Se", "In", "Se", "In", "Se", "Se", "In", "Se", "In", "Se", "Se", "In", "Se", "In", "Se", "Se", "In", "Se", "In", "Se", "Se", "In", "Se", "In", "Se", "Se", "In", "Se", "In", "Se", "Se", "In", "Se", "In", "Se", "Se", "In", "Se", "In", "Se", "Se", "In", "Se", "In", "Se", "Se", "In", "Se", "In", "Se", "Se", "In", "Se", "In", "Se", "Bi", "Bi", "Bi", "Bi", "Bi", "Bi", "Bi", "Bi", "Bi", "Bi", "Bi", "Bi", "Bi", "Bi", "Bi", "Bi", "Bi", "Bi", "Bi", "Bi", "Bi", "Bi", "Bi", "Bi", "Bi", "Bi", "Bi", "Bi", "Bi", "Bi", "Bi", "Bi", "Bi", "Bi", "Bi", "Bi", "Bi", "Bi", "Bi", "Bi", "Bi", "Bi"], "positions_A": [[-12.44, 0.362, 23.344], [-12.439, 2.691, 22.127], [-12.435, 2.692, 19.595], [-10.423, 1.515, 17.971], [-12.432, 0.374, 16.555], [-14.448, 3.86, 23.349], [-14.446, 6.178, 22.108], [-14.453, 6.193, 19.579], [-12.447, 5.014, 17.96], [-14.458, 3.869, 16.578], [-8.409, 0.368, 23.341], [-8.403, 2.694, 22.112], [-8.408, 2.711, 19.585], [-6.416, 1.539, 17.938], [-8.418, 0.372, 16.585], [-10.418, 3.858, 23.337], [-10.42, 6.182, 22.102], [-10.416, 6.186, 19.574], [-8.396, 5.029, 17.92], [-10.43, 3.833, 16.608], [-12.433, 7.341, 23.335], [-12.439, 9.671, 22.116], [-12.434, 9.661, 19.585], [-10.393, 8.519, 17.949], [-12.425, 7.33, 16.59], [-4.383, 0.361, 23.348], [-4.383, 2.692, 22.132], [-4.403, 2.698, 19.602], [-2.402, 1.524, 17.983], [-4.389, 0.37, 16.588], [-6.395, 3.854, 23.358], [-6.398, 6.179, 22.129], [-6.406, 6.189, 19.597], [-4.401, 5.023, 17.983], [-6.38, 3.868, 16.566], [-8.413, 7.342, 23.348], [-8.413, 9.664, 22.115], [-8.396, 9.682, 19.587], [-6.403, 8.494, 17.935], [-8.409, 7.351, 16.56], [-0.347, 0.37, 23.329], [-0.349, 2.693, 22.094], [-0.351, 2.694, 19.567], [1.672, 1.546, 17.918], [-0.371, 0.368, 16.608], [-2.355, 3.852, 23.338], [-2.364, 6.183, 22.122], [-2.353, 6.17, 19.595], [-0.327, 5.028, 17.932], [-2.384, 3.861, 16.625], [-4.378, 7.344, 23.346], [-4.383, 9.67, 22.121], [-4.389, 9.663, 19.589], [-2.374, 8.49, 17.977], [-4.368, 7.33, 16.599], [-5.924, 8.279, 13.376], [-2.986, 4.275, 13.427], [-0.13, 0.288, 13.4], [-9.608, 5.822, 13.39], [-6.768, 1.804, 13.381], [-13.396, 3.308, 13.382], [-10.494, -0.643, 13.384], [-10.411, 2.893, 13.376], [-7.528, -1.126, 13.353], [-6.642, 5.335, 13.358], [-14.093, 0.355, 13.373], [-13.241, 6.875, 13.383], [-3.802, 1.337, 13.374], [-2.952, 7.815, 13.361], [-2.602, 7.442, 10.219], [-13.822, -0.032, 10.219], [-12.959, 6.446, 10.219], [-6.342, 4.951, 10.219], [-3.465, 0.964, 10.219], [-10.082, 2.459, 10.219], [-7.205, -1.527, 10.219], [-6.972, 1.987, 10.2], [-6.109, 8.465, 10.2], [-3.232, 4.478, 10.2], [-10.712, -0.505, 10.2], [-9.849, 5.973, 10.2], [-0.355, 0.492, 10.2], [-13.589, 3.482, 10.2], [-13.547, 3.424, 7.0], [-10.67, -0.563, 7.0], [-9.807, 5.915, 7.0], [-3.19, 4.42, 7.0], [-0.313, 0.434, 7.0], [-6.93, 1.929, 7.0], [-6.067, 8.407, 7.0], [-3.82, 1.456, 7.064], [-2.957, 7.934, 7.064], [-14.177, 0.46, 7.064], [-7.56, -1.035, 7.064], [-6.697, 5.443, 7.064], [-13.314, 6.938, 7.064], [-10.437, 2.951, 7.064]]}, "structure_after_dft": {"cell_A": [[-2.014, 10.465, 0.0], [-14.097, -3.488, 0.0], [0.0, 0.0, 30.358]], "symbols": ["Se", "In", "Se", "In", "Se", "Se", "In", "Se", "In", "Se", "Se", "In", "Se", "In", "Se", "Se", "In", "Se", "In", "Se", "Se", "In", "Se", "In", "Se", "Se", "In", "Se", "In", "Se", "Se", "In", "Se", "In", "Se", "Se", "In", "Se", "In", "Se", "Se", "In", "Se", "In", "Se", "Se", "In", "Se", "In", "Se", "Se", "In", "Se", "In", "Se", "Bi", "Bi", "Bi", "Bi", "Bi", "Bi", "Bi", "Bi", "Bi", "Bi", "Bi", "Bi", "Bi", "Bi", "Bi", "Bi", "Bi", "Bi", "Bi", "Bi", "Bi", "Bi", "Bi", "Bi", "Bi", "Bi", "Bi", "Bi", "Bi", "Bi", "Bi", "Bi", "Bi", "Bi", "Bi", "Bi", "Bi", "Bi", "Bi", "Bi", "Bi", "Bi"], "positions_A": [[-12.432, 0.359, 23.42], [-12.445, 2.68, 22.188], [-12.443, 2.684, 19.659], [-10.432, 1.516, 18.006], [-12.446, 0.362, 16.644], [-14.451, 3.845, 23.425], [-14.453, 6.169, 22.196], [-14.459, 6.18, 19.67], [-12.452, 5.014, 18.02], [-14.468, 3.866, 16.661], [-8.411, 0.365, 23.392], [-8.411, 2.69, 22.164], [-8.415, 2.688, 19.64], [-6.41, 1.518, 17.971], [-8.432, 0.367, 16.638], [-10.425, 3.848, 23.398], [-10.424, 6.173, 22.17], [-10.424, 6.177, 19.644], [-8.413, 5.012, 17.972], [-10.446, 3.844, 16.67], [-12.432, 7.334, 23.409], [-12.442, 9.658, 22.179], [-12.436, 9.658, 19.651], [-10.418, 8.499, 17.976], [-12.451, 7.326, 16.664], [-4.391, 0.355, 23.402], [-4.382, 2.686, 22.189], [-4.405, 2.684, 19.661], [-2.385, 1.524, 18.045], [-4.371, 0.357, 16.652], [-6.402, 3.852, 23.4], [-6.4, 6.177, 22.173], [-6.41, 6.174, 19.644], [-4.392, 5.011, 18.023], [-6.389, 3.85, 16.636], [-8.413, 7.344, 23.394], [-8.416, 9.666, 22.16], [-8.414, 9.66, 19.632], [-6.406, 8.491, 17.977], [-8.417, 7.337, 16.619], [-0.355, 0.355, 23.425], [-0.351, 2.683, 22.2], [-0.357, 2.692, 19.676], [1.656, 1.54, 18.01], [-0.371, 0.375, 16.693], [-2.37, 3.841, 23.425], [-2.366, 6.167, 22.199], [-2.37, 6.169, 19.675], [-0.352, 5.02, 18.0], [-2.374, 3.846, 16.691], [-4.389, 7.329, 23.413], [-4.379, 9.657, 22.193], [-4.398, 9.656, 19.666], [-2.379, 8.498, 18.03], [-4.373, 7.323, 16.666], [-5.888, 8.242, 13.279], [-3.003, 4.255, 13.262], [-0.122, 0.256, 13.271], [-9.616, 5.752, 13.278], [-6.748, 1.757, 13.279], [-13.353, 3.25, 13.285], [-10.472, -0.722, 13.288], [-10.376, 2.828, 13.212], [-7.497, -1.163, 13.219], [-6.645, 5.326, 13.233], [-14.118, 0.334, 13.227], [-13.254, 6.822, 13.227], [-3.777, 1.338, 13.226], [-2.91, 7.805, 13.221], [-2.602, 7.442, 10.1], [-13.822, -0.032, 10.1], [-12.959, 6.446, 10.1], [-6.342, 4.951, 10.1], [-3.465, 0.964, 10.1], [-10.082, 2.459, 10.1], [-7.205, -1.527, 10.1], [-6.972, 1.987, 10.124], [-6.109, 8.465, 10.124], [-3.232, 4.478, 10.124], [-10.712, -0.505, 10.124], [-9.849, 5.973, 10.124], [-0.355, 0.492, 10.124], [-13.589, 3.482, 10.124], [-13.547, 3.424, 6.973], [-10.67, -0.563, 6.973], [-9.807, 5.915, 6.973], [-3.19, 4.42, 6.973], [-0.313, 0.434, 6.973], [-6.93, 1.929, 6.973], [-6.067, 8.407, 6.973], [-3.82, 1.456, 6.956], [-2.957, 7.934, 6.956], [-14.177, 0.46, 6.956], [-7.56, -1.035, 6.956], [-6.697, 5.443, 6.956], [-13.314, 6.938, 6.956], [-10.437, 2.951, 6.956]]}}, {"contact_thickness": "8 planes", "contact_strains": [0.0354, -0.0145], "area_A2": 154.55, "weight": 0.5, "values": {"electron_barrier_eV": -0.464, "hole_barrier_eV": 2.002, "work_function_of_slab_underside_eV": 4.008, "vacuum_level_change_on_adding_sheet_eV": -0.238, "rigid_work_of_separation_J_per_m2": 0.411, "spacing_between_outer_planes_A": 3.27}, "largest_force_eV_per_A": 0.006, "structure_from_learned_potential": {"cell_A": [[-2.014, 10.465, 0.0], [-14.097, -3.488, 0.0], [0.0, 0.0, 33.693]], "symbols": ["Se", "In", "Se", "In", "Se", "Se", "In", "Se", "In", "Se", "Se", "In", "Se", "In", "Se", "Se", "In", "Se", "In", "Se", "Se", "In", "Se", "In", "Se", "Se", "In", "Se", "In", "Se", "Se", "In", "Se", "In", "Se", "Se", "In", "Se", "In", "Se", "Se", "In", "Se", "In", "Se", "Se", "In", "Se", "In", "Se", "Se", "In", "Se", "In", "Se", "Bi", "Bi", "Bi", "Bi", "Bi", "Bi", "Bi", "Bi", "Bi", "Bi", "Bi", "Bi", "Bi", "Bi", "Bi", "Bi", "Bi", "Bi", "Bi", "Bi", "Bi", "Bi", "Bi", "Bi", "Bi", "Bi", "Bi", "Bi", "Bi", "Bi", "Bi", "Bi", "Bi", "Bi", "Bi", "Bi", "Bi", "Bi", "Bi", "Bi", "Bi", "Bi", "Bi", "Bi", "Bi", "Bi", "Bi", "Bi", "Bi", "Bi", "Bi", "Bi", "Bi", "Bi", "Bi", "Bi"], "positions_A": [[-21.461, 7.137, 26.685], [-21.465, 9.461, 25.456], [-21.466, 9.461, 22.93], [-19.457, 8.278, 21.295], [-21.46, 7.132, 19.917], [-23.476, 10.625, 26.684], [-23.474, 12.95, 25.455], [-23.474, 12.958, 22.93], [-21.478, 11.777, 21.288], [-23.485, 10.628, 19.92], [-17.434, 7.132, 26.688], [-17.428, 9.459, 25.463], [-17.439, 9.465, 22.941], [-15.44, 8.3, 21.311], [-17.438, 7.129, 19.944], [-19.447, 10.623, 26.68], [-19.443, 12.952, 25.457], [-19.448, 12.952, 22.933], [-17.432, 11.799, 21.296], [-19.444, 10.612, 19.969], [-21.459, 14.114, 26.682], [-21.464, 16.44, 25.454], [-21.462, 16.431, 22.929], [-19.435, 15.267, 21.281], [-21.451, 14.102, 19.941], [-13.402, 7.137, 26.684], [-13.403, 9.464, 25.456], [-13.399, 9.472, 22.935], [-11.376, 8.311, 21.295], [-13.416, 7.15, 19.978], [-15.415, 10.626, 26.689], [-15.419, 12.952, 25.459], [-15.412, 12.954, 22.936], [-13.389, 11.796, 21.282], [-15.418, 10.626, 19.964], [-17.43, 14.111, 26.693], [-17.433, 16.436, 25.463], [-17.435, 16.434, 22.94], [-15.429, 15.27, 21.286], [-17.429, 14.107, 19.92], [-9.375, 7.137, 26.684], [-9.379, 9.462, 25.454], [-9.366, 9.472, 22.929], [-7.362, 8.299, 21.266], [-9.376, 7.138, 19.929], [-11.388, 10.626, 26.687], [-11.394, 12.949, 25.452], [-11.384, 12.956, 22.928], [-9.37, 11.792, 21.267], [-11.385, 10.626, 19.929], [-13.402, 14.115, 26.685], [-13.403, 16.439, 25.452], [-13.403, 16.442, 22.93], [-11.388, 15.283, 21.284], [-13.408, 14.123, 19.938], [-5.868, 8.208, 16.618], [-3.003, 4.228, 16.624], [-0.094, 0.234, 16.629], [-9.597, 5.704, 16.621], [-6.72, 1.716, 16.616], [-13.327, 3.221, 16.624], [-10.463, -0.768, 16.626], [-10.326, 2.734, 16.627], [-7.456, -1.247, 16.627], [-6.584, 5.234, 16.629], [-14.078, 0.249, 16.63], [-13.191, 6.714, 16.626], [-3.716, 1.249, 16.624], [-2.862, 7.73, 16.628], [-2.602, 7.442, 13.593], [-13.822, -0.032, 13.593], [-12.959, 6.446, 13.593], [-6.342, 4.951, 13.593], [-3.465, 0.964, 13.593], [-10.082, 2.459, 13.593], [-7.205, -1.527, 13.593], [-6.972, 1.987, 13.585], [-6.109, 8.465, 13.585], [-3.232, 4.478, 13.585], [-10.712, -0.505, 13.585], [-9.849, 5.973, 13.585], [-0.355, 0.492, 13.585], [-13.589, 3.482, 13.585], [-13.547, 3.424, 10.04], [-10.67, -0.563, 10.04], [-9.807, 5.915, 10.04], [-3.19, 4.42, 10.04], [-0.313, 0.434, 10.04], [-6.93, 1.929, 10.04], [-6.067, 8.407, 10.04], [-3.82, 1.456, 10.038], [-2.957, 7.934, 10.038], [-14.177, 0.46, 10.038], [-7.56, -1.035, 10.038], [-6.697, 5.443, 10.038], [-13.314, 6.938, 10.038], [-10.437, 2.951, 10.038], [-10.395, 2.893, 7.019], [-7.518, -1.093, 7.019], [-6.655, 5.385, 7.019], [-14.136, 0.402, 7.019], [-13.272, 6.88, 7.019], [-3.778, 1.398, 7.019], [-2.915, 7.876, 7.019], [-0.668, 0.926, 7.0], [-13.902, 3.916, 7.0], [-11.025, -0.071, 7.0], [-6.422, 8.899, 7.0], [-3.545, 4.912, 7.0], [-10.162, 6.407, 7.0], [-7.285, 2.421, 7.0]]}, "structure_after_dft": {"cell_A": [[-2.014, 10.465, 0.0], [-14.097, -3.488, 0.0], [0.0, 0.0, 33.693]], "symbols": ["Se", "In", "Se", "In", "Se", "Se", "In", "Se", "In", "Se", "Se", "In", "Se", "In", "Se", "Se", "In", "Se", "In", "Se", "Se", "In", "Se", "In", "Se", "Se", "In", "Se", "In", "Se", "Se", "In", "Se", "In", "Se", "Se", "In", "Se", "In", "Se", "Se", "In", "Se", "In", "Se", "Se", "In", "Se", "In", "Se", "Se", "In", "Se", "In", "Se", "Bi", "Bi", "Bi", "Bi", "Bi", "Bi", "Bi", "Bi", "Bi", "Bi", "Bi", "Bi", "Bi", "Bi", "Bi", "Bi", "Bi", "Bi", "Bi", "Bi", "Bi", "Bi", "Bi", "Bi", "Bi", "Bi", "Bi", "Bi", "Bi", "Bi", "Bi", "Bi", "Bi", "Bi", "Bi", "Bi", "Bi", "Bi", "Bi", "Bi", "Bi", "Bi", "Bi", "Bi", "Bi", "Bi", "Bi", "Bi", "Bi", "Bi", "Bi", "Bi", "Bi", "Bi", "Bi", "Bi"], "positions_A": [[-21.468, 7.135, 26.64], [-21.475, 9.458, 25.41], [-21.456, 9.458, 22.88], [-19.454, 8.272, 21.234], [-21.456, 7.121, 19.845], [-23.484, 10.628, 26.64], [-23.484, 12.952, 25.414], [-23.471, 12.957, 22.884], [-21.472, 11.774, 21.237], [-23.483, 10.625, 19.862], [-17.445, 7.128, 26.655], [-17.427, 9.456, 25.435], [-17.443, 9.465, 22.906], [-15.436, 8.309, 21.285], [-17.426, 7.131, 19.891], [-19.457, 10.613, 26.642], [-19.442, 12.944, 25.425], [-19.45, 12.949, 22.895], [-17.43, 11.801, 21.264], [-19.436, 10.613, 19.91], [-21.465, 14.104, 26.643], [-21.47, 16.43, 25.416], [-21.452, 16.428, 22.885], [-19.434, 15.267, 21.235], [-21.444, 14.093, 19.881], [-13.411, 7.135, 26.661], [-13.403, 9.466, 25.44], [-13.397, 9.473, 22.912], [-11.375, 8.318, 21.255], [-13.414, 7.158, 19.939], [-15.419, 10.622, 26.672], [-15.425, 12.947, 25.444], [-15.41, 12.951, 22.915], [-13.379, 11.805, 21.258], [-15.407, 10.635, 19.93], [-17.437, 14.109, 26.672], [-17.439, 16.431, 25.441], [-17.433, 16.436, 22.912], [-15.417, 15.28, 21.27], [-17.416, 14.113, 19.889], [-9.379, 7.144, 26.651], [-9.39, 9.466, 25.415], [-9.362, 9.471, 22.884], [-7.352, 8.3, 21.219], [-9.376, 7.143, 19.881], [-11.389, 10.634, 26.661], [-11.406, 12.954, 25.419], [-11.372, 12.959, 22.889], [-9.361, 11.789, 21.209], [-11.385, 10.632, 19.876], [-13.41, 14.119, 26.66], [-13.409, 16.444, 25.429], [-13.396, 16.449, 22.901], [-11.385, 15.284, 21.234], [-13.412, 14.13, 19.895], [-5.876, 8.214, 16.616], [-2.994, 4.218, 16.611], [-0.086, 0.214, 16.621], [-9.605, 5.688, 16.62], [-6.726, 1.719, 16.622], [-13.322, 3.198, 16.633], [-10.462, -0.791, 16.627], [-10.321, 2.726, 16.621], [-7.457, -1.238, 16.631], [-6.598, 5.252, 16.626], [-14.087, 0.249, 16.61], [-13.194, 6.711, 16.607], [-3.726, 1.258, 16.621], [-2.875, 7.731, 16.618], [-2.602, 7.442, 13.586], [-13.822, -0.032, 13.586], [-12.959, 6.446, 13.586], [-6.342, 4.951, 13.586], [-3.465, 0.964, 13.586], [-10.082, 2.459, 13.586], [-7.205, -1.527, 13.586], [-6.972, 1.987, 13.572], [-6.109, 8.465, 13.572], [-3.232, 4.478, 13.572], [-10.712, -0.505, 13.572], [-9.849, 5.973, 13.572], [-0.355, 0.492, 13.572], [-13.589, 3.482, 13.572], [-13.547, 3.424, 10.126], [-10.67, -0.563, 10.126], [-9.807, 5.915, 10.126], [-3.19, 4.42, 10.126], [-0.313, 0.434, 10.126], [-6.93, 1.929, 10.126], [-6.067, 8.407, 10.126], [-3.82, 1.456, 10.128], [-2.957, 7.934, 10.128], [-14.177, 0.46, 10.128], [-7.56, -1.035, 10.128], [-6.697, 5.443, 10.128], [-13.314, 6.938, 10.128], [-10.437, 2.951, 10.128], [-10.395, 2.893, 7.111], [-7.518, -1.093, 7.111], [-6.655, 5.385, 7.111], [-14.136, 0.402, 7.111], [-13.272, 6.88, 7.111], [-3.778, 1.398, 7.111], [-2.915, 7.876, 7.111], [-0.668, 0.926, 7.089], [-13.902, 3.916, 7.089], [-11.025, -0.071, 7.089], [-6.422, 8.899, 7.089], [-3.545, 4.912, 7.089], [-10.162, 6.407, 7.089], [-7.285, 2.421, 7.089]]}}], "notes_on_the_results": {"known_limit": "For monolayer α-In₂Se₃ (octahedral In down) on Bi(01-12), the barriers depend on where in the sheet its HSE06 edges are lined up. If r²SCAN+rVV10's potential is read at the face that is away from the contact, in place of the innermost atoms, the electron barrier is about 0.20 eV higher, and the hole barrier as much lower, which is 13% of the sheet's gap. Which reading is the better is untested here, so that is an uncertainty, and not a correction. Both come from the same runs of our DFT code, and differ because the contact doesn't shift the potential evenly through the sheet. ", "notes": ["the sheet is polar, so its ionisation energy and affinity are those of the side that faces the contact; on the free sheet's far side the vacuum level differs from that side's by −1.36 eV, in r²SCAN", "in the slab's own method the sheet's conduction edge lies at −0.56 eV from the Fermi level, so with 0.1 eV of smearing electrons enter that band and hold the Fermi level there; the electron barrier uses HSE06's edge with its spin–orbit shift, which lies at +0.13 eV from that one"]}, "run_times": ["starting structure from the learned potential PET-MAD, 2 runs (97 to 111 atoms): 29 to 50 s each on 16 vCPUs (AMD EPYC).", "r²SCAN+rVV10 relaxation in our DFT code, 2 runs (97 to 111 atoms): 640 to 870 s each on 60 vCPUs (AMD EPYC).", "r²SCAN+rVV10 single point in our DFT code, 2 runs (97 to 111 atoms): 185 to 207 s each on 60 vCPUs (AMD EPYC).", "r²SCAN+rVV10 single points on the whole and its two parts in our DFT code, 2 runs (97 to 111 atoms): 203 to 234 s each on 60 vCPUs (AMD EPYC)."]}